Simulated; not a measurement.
{"formula": "KPu2SnCl8", "space_group": "P2/m", "property": "Bader charges", "method": {"name": "r²SCAN+U (U = 1 eV on Pu), with Bader's analysis of the density", "program": "our DFT code", "known_error": "In our tests on over 100 crystals, our DFT code's and VASP's mean charges of an element differed by 0.01 e in the median, and by about 0.3 e at most, in perchlorates, where our DFT code's match a calculation with all the electrons."}, "notes": ["A Bader charge is not an oxidation state: in a salt it's usually smaller, and in an alloy it also counts how the atoms share the space.", "Our own script averages the atoms' charges, and gives any maximum of the density on a bond between two like atoms of a non-metal or metalloid to those atoms.", "Electrons between the atoms, as in an electride, count as an atom's unless the density has a maximum there.", "The values leave out spin–orbit coupling.", "The remaining notes are on the crystal's structure and ground state.", "The ground state's moments on plutonium are the spins alone, without the orbital moments that spin–orbit coupling brings. The real moments on plutonium, and their order, may be quite different, and in many such metals they vanish.", "r²SCAN+U can choose the wrong magnetic order, or give one to a crystal that really has none."], "caution": "The crystal's structure or ground state is in some doubt; see the notes after the results.", "structure": {"cell": {"a": 6.602, "b": 8.79, "c": 6.664, "beta": 91.2}, "sites": [["K", "1a", 0, 0, 0], ["Pu", "2l", 0.5, 0.2504, 0.5], ["Sn", "1b", 0, 0.5, 0], ["Cl", "2m", 0.2738, 0, 0.633], ["Cl", "2n", 0.2672, 0.5, 0.6521], ["Cl", "4o", 0.2506, 0.2682, 0.1592]], "relaxed_in": "r²SCAN+U (U = 1 eV on Pu)", "starting_structure": "a calculated one from the Alexandria database"}, "values": {"mean_charges_e": {"K": 0.86, "Pu": 1.86, "Sn": 1.38, "Cl": -0.75}, "mean_basin_volumes_Å3": {"K": 21.0, "Pu": 23.0, "Sn": 22.9, "Cl": 35.8}}, "ground_state": {"method": "r²SCAN+U", "program": "our DFT code", "energy_above_hull_meV_per_atom": 133, "magnetic_order": "ferromagnetic", "kind_of_order_is_decided_in_this_method": false}, "notes_on_the_results": {"notes": ["The basins leave out 3% of the cell, where the density is under 0.001 electrons per bohr³.", "The remaining notes are on the crystal's structure and ground state.", "The magnetic order is undecided, since the lowest states are too close to rank with confidence.", "The ground state's Fermi level lies about 0.1 eV above a gap of about 0.9 eV, with 1 electron between them for every 12 atoms, and about 0.2 eV below a gap of about 0.5 eV, with 1 hole between them for every 12 atoms.", "The crystal comes out as a metal with its U, which suits insulators: a U favours moments, and an order of charges or orbitals that would open a gap can be missed."]}, "run_times": {"this_property": ["Our DFT code, r²SCAN+U single point with Bader charges (12 atoms, 256 k-points, spin-polarised): 1.7 min on 16 vCPUs (Intel Xeon)."]}}